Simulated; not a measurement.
{"formula": "Cs2RhCl6", "space_group": "Fm-3m", "property": "relaxed structure and formation energy", "method": {"name": "r²SCAN+rVV10", "program": "dft"}, "notes": ["A learned potential took the relaxation's first steps, and DFT finished it. No distortion of lower symmetry was looked for, except any that an order of spins or orbitals brings, so the crystal may be unstable against one.", "The hull is built from a list of measured and predicted phases of these elements, in the same method. Most of those were relaxed by a learned potential and then loosely by DFT, which in a few left the potential's cell as it was.", "In our tests the cohesive energies of 22 transition metals missed by 0.4 eV per atom on average, and a compound carries its elements' errors in proportion.", "The formation energy is relative to bcc Cs, fcc Rh and Cl₂ molecules.", "Our list of phases has no other structure of this formula, so none was compared.", "Without a U, the gap in r²SCAN+rVV10 of a compound with moments on an open d shell can be several times too narrow.", "The calculation leaves out spin–orbit coupling, which is strong on Rh, and can change or remove the moments, and with them the order and any gap.", "r²SCAN+rVV10 can choose the wrong magnetic order, or give one to a crystal that really has none."], "caution": "Some of these results are doubtful; see the notes after them.", "structure": {"cell": {"a": 10.092}, "sites": [["Cs", "8c", 0.25, 0.25, 0.25], ["Rh", "4a", 0, 0, 0], ["Cl", "24e", 0.231, 0, 0]], "relaxed_in": "r²SCAN+rVV10", "before_relaxation": {"source": "a calculated one, made by putting other elements into a structure from the Materials Project or the Crystallography Open Database and relaxing it with the learned potential PET-OMat", "space_group": "Fm-3m", "cell": {"a": 10.527}, "sites": [["Cs", "8c", 0.25, 0.25, 0.25], ["Rh", "4a", 0, 0, 0], ["Cl", "24e", 0.2226, 0, 0]]}}, "values": {"formation_energy_eV_per_atom": -1.57, "energy_above_hull_meV_per_atom": 0, "cohesive_energy_eV_per_atom": 3.26, "band_gap_eV": 0.1, "gap_is_direct": false, "least_direct_gap_eV": 0.24, "density_g_per_cm3": 3.76, "volume_Å3_per_atom": 28.55, "magnetic_order": "ferromagnetic", "kind_of_order_is_decided_in_this_method": true, "net_moment_μB_per_formula_unit": 1.0, "dimensions_of_bonding": 3, "is_polar": false, "nearest_neighbours_Å": {"Rh–Cl": 2.33, "Cs–Cl": 3.57}, "neighbours": {"Cs": "12 Cl at 3.57 Å [CsCl₁₂ cuboctahedron]", "Rh": "6 Cl at 2.33 Å [RhCl₆ octahedron]", "Cl": "1 Rh at 2.33 Å and 4 Cs at 3.57 Å"}, "lowest_mixture_of_other_formulas": [{"formula": "Cs3Rh2Cl9", "space_group": "P6_3/mmc", "share_of_atoms": 0.778, "formation_energy_eV_per_atom": -1.616, "structure_is_from": "Alexandria"}, {"formula": "CsCl3", "space_group": "Pnma", "share_of_atoms": 0.222, "formation_energy_eV_per_atom": -1.332, "structure_is_by_analogy": true}], "energy_above_that_mixture_meV_per_atom": -17}, "notes_on_the_results": {"notes": ["The relaxed crystal is itself among the listed phases, one built by analogy with a form of Cs₂IrCl₆.", "A distortion to a lower symmetry strains the crystal by up to 0.5%, which is averaged out in the structure that is given.", "The band gap is indirect, from X to L. Both edges of the gap belong to the minority spin. The least direct gap within one spin lies at L."], "on_the_method": {"known_error": "On compounds with a large volume per atom in our tests, it missed measured formation enthalpies by 0.06 eV per atom and volumes by 1.7% on average. Its competing phases and elements may have used any of our builds. Put on one zero, their energies agreed within 0.13 meV per atom in nine of ten, but about one magnetic run in fifty ended in another state."}}, "run_times": {"relaxation_and_ground_state": ["The learned potential PET-MAD, first guess at the structure, which DFT may not use (9 atoms): 10 s on 4 vCPUs (Intel Xeon).", "r²SCAN+rVV10 single point, 12 runs (9 atoms): from 5 s (5×5×5 k-mesh, light settings) to 15 s (128 k-points, spin-polarised, light settings) on 4 vCPUs (AMD EPYC), summing to 1.9 min.", "r²SCAN+rVV10 single point, 7 runs (18 atoms, spin-polarised): from 8 s to 15 s (both of those: 64 k-points, light settings) on 16 vCPUs (AMD EPYC), summing to 71 s.", "r²SCAN+rVV10 relaxation, 6 runs (spin-polarised): from 8 s (9 atoms, 5×5×5 k-mesh, 5 steps) to 17 s (18 atoms, 72 k-points, 5 steps) on 16 vCPUs (AMD EPYC), summing to 69 s.", "r²SCAN+rVV10 single point with band energies, 3 runs (9 atoms, 196 k-points, spin-polarised): from 8 s (bands at 12 k-points) to 13 s (bands at 62 k-points) on 16 vCPUs (AMD EPYC), summing to 31 s.", "Together these used 54 vCPU-minutes."]}}